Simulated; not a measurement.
{"formula": "Hg4ZnTe5", "space_group": "R3m", "property": "lattice thermal conductivity", "of": {"temperature_K": 300}, "method": {"name": "the phonons' Boltzmann equation with three-phonon, four-phonon and isotope scattering but none by electrons, and wave-like tunnelling between branches, on forces from r²SCAN+rVV10", "program": "The DFT code, phono3py 4.13 and FourPhonon 1.3, with our own scripts for the force constants", "known_error": "In our tests near 300 K, some in PBEsol, crystals that were too anharmonic for this method or had imaginary modes came out at 0.3 to 4 times the measured value."}, "notes": ["Hg and Zn are ordered here on sites with like surroundings, over which a real sample may mix them at random. The conductivity is the ordered model's. Scattering by disorder is left out, so the disordered alloy's may be several times lower, above all where it mixes unlike masses.", "An element's sites are numbered in the order in which the structure lists them.", "The supercells' electrons are smeared by 0.2 eV, which weakens any anomaly that comes from the Fermi surface.", "Wavevectors q are in the reciprocal axes of the conventional cell.", "The values leave out spin–orbit coupling."], "caution": "Some of these results are doubtful; see the notes after them.", "values": {"conductivity_W_per_m_K": null}, "structure": {"cell": {"a": 4.548, "c": 55.91}, "sites": [["Hg", "3a", 0, 0, 0], ["Hg", "3a", 0, 0, 0.1967], ["Hg", "3a", 0, 0, 0.4015], ["Hg", "3a", 0, 0, 0.5984], ["Zn", "3a", 0, 0, 0.7998], ["Te", "3a", 0, 0, 0.1462], ["Te", "3a", 0, 0, 0.3513], ["Te", "3a", 0, 0, 0.5482], ["Te", "3a", 0, 0, 0.7527], ["Te", "3a", 0, 0, 0.9497]], "relaxed_in": "r²SCAN+rVV10", "starting_structure": "a calculated one from the Materials Project"}, "ground_state": {"method": "r²SCAN+rVV10", "program": "dft", "energy_above_hull_meV_per_atom": 14, "magnetic_order": "none"}, "notes_on_the_results": {"notes": ["The conductivity isn't settled, since at 300 K the calculated widths of its phonons are on average 9.8% of their frequencies, and we trust this perturbation theory only up to 8%. Without four-phonon scattering, whose calculated rates are unsure once they are so high, the mean width would be 4.3%. The fitted force constants give no imaginary phonon.", "The solution itself came to 0.57 W/(m K), as a mean over directions. That and the figures below may be far off, and count as no values. In our tests, crystals that were too anharmonic mostly came out at 0.4 to 0.9 times their measured conductivities, but CuI at 4 times. The force constants were fitted to the forces in 142 randomly displaced supercells, without the long-range forces of Born charges, which need a gap.", "By direction, the solution came to 0.67 W/(m K) in the plane of a and b, and 0.36 along c.", "In r²SCAN+rVV10 the crystal has no gap, or one of under 0.1 eV. Heat that electrons carry, which is most of a good metal's, is left out, and so is their scattering of phonons. In our test, InAs, InSb and black phosphorus, whose calculated gaps are under 0.1 eV, came within 13% of their measured conductivities. Cu, TiC and θ-TaN came within 15% of the lattice's part in published calculations that have that scattering, but W was 4 times as high. Al was about 2 to 3.5 times as high as published even without it. TiN, HfN, TaC and NbC, which were checked for their high values, were 4 to 9 times as high as published lattice parts.", "The heat capacity is 1.22 MJ/(m³ K). In displacements as large as classical thermal motion's, the cubic forces are 26% of the harmonic ones. The strongest bonds set that figure, which says little of a loosely held atom. Over all the modes, most of which carry little heat, the phonons' widths are on average 9.8% of their frequencies, and would be 4.3% without four-phonon scattering. Four-phonon collisions make 47% of the scattering of those that carry the heat.", "Half of the heat is carried by phonons below 32 cm⁻¹, and nine tenths below 76, in a spectrum that reaches 179 and whose widest gap runs from 158 to 168. Half is carried by free paths of over 6.5 nm, in modes that hold 2.1% of the heat capacity. Half is carried by phonons that are faster than 1.3 km/s, and half by those that live longer than 4.9 ps. These medians follow whichever modes still carry the heat, so more scattering can raise them.", "By frequency, in steps of 10 cm⁻¹ from zero, the shares of the heat are 13, 26, 10, 5, 7, 14, 9, 9 and 3%, with 4% above 90. By branch, counted from the lowest at each wavevector, the first 6 carry 16, 13, 7, 2, 2 and 2%, and the other 24 together 58%.", "These are the 8 modes with the largest shares of the heat on this mesh of 867 wavevectors, each with its number of equivalent wavevectors, its frequency, speed and lifetime, and their joint share: branch 3 at q = (1/17, 0, 0), ×6, 15 cm⁻¹, 2.9 km/s, 19 ps, 4.8%; branch 2 at q = (1/17, 0, 0), ×6, 7 cm⁻¹, 1.4 km/s, 80 ps, 4.7%; branch 1 at q = (1/17, 0, 0), ×6, 6 cm⁻¹, 1.3 km/s, 77 ps, 4.0%; branch 1 at q = (1/17, 0, 1), ×6, 11 cm⁻¹, 1.4 km/s, 44 ps, 2.8%; branch 2 at q = (0, 1/17, 1), ×6, 12 cm⁻¹, 1.3 km/s, 42 ps, 2.2%; branch 9 at q = (1/17, 0, 1), ×6, 22 cm⁻¹, 2.7 km/s, 5.5 ps, 1.3%; branch 9 at q = (0, 1/17, 1), ×6, 23 cm⁻¹, 2.7 km/s, 5.3 ps, 1.2%; branch 2 at q = (0, 0, 1), a wave that triples the cell, ×2, 7 cm⁻¹, 1.1 km/s, 66 ps, 1.2%. The modes nearest Γ also stand for the longer waves that the mesh misses, so their shares, and those of the lowest frequencies, depend on the mesh. The four-phonon rates are sampled at random, so the lifetime and share of a mode that is scattered mostly that way can be far off.", "It would be 168% higher without four-phonon scattering, the same with one isotope of each element, and the same by relaxation times, which treat every collision as resisting the flow. The rise without four-phonon scattering is more than those collisions' share suggests, partly since it rests on modes with little other scattering, which are sampled coarsely. Tunnelling between modes gives 17% of it, or 0.10 W/(m K), which is left out of the shares of the heat above. Our own correction for the longest sound waves, which phono3py's mesh samples poorly, gives 8% of the conductivity. In grains of 100 nm, whose walls scatter every phonon, it is 0.49 W/(m K), or 86% as much. Of the heat in those grains, tunnelling aside, half is carried below 44 cm⁻¹ and nine tenths below 77, and the lowest three branches carry 28%. With the bulk crystal's tunnelling, the conductivity within such a grain is 0.59 W/(m K) along a, 0.59 along b and 0.29 along c. Tunnelling isn't calculated again for the mean values without four-phonon scattering, with one isotope of each element and in grains, but is held at 0.10 W/(m K).", "By the fitted force constants, the lowest optical mode at Γ is 16 cm⁻¹, moving the atoms mostly perpendicular to c, with 66% of its kinetic energy on Hg (34% on Hg4 and 15% on Hg2) and 33% on Te (16% on Te5); and the lowest mode of the waves that double the cell, at q = (0, 1/2, 1), is 8 cm⁻¹, moving the atoms mostly perpendicular to c, with 77% of its kinetic energy on Hg (30% on Hg4 and 24% on Hg1) and 23% on Te. Under 40 cm⁻¹ the fit can be off by tens of cm⁻¹, and can hide a weak instability.", "At 300 K its phonons are strongly damped. Heat then also shifts their frequencies, which is left out, and can change the value by a third or more.", "Its harmonic spectrum, by frozen waves, leaves it unsettled whether any mode is imaginary.", "The remaining notes are on the crystal's structure and ground state.", "The ground state's bands, in r²SCAN+rVV10, touch or overlap only slightly, and that functional can close a real gap."]}, "run_times": {"this_property": ["Drawing of randomly displaced supercells: 2 s on 4 vCPUs (Intel Xeon).", "r²SCAN+rVV10 single point, 146 runs: from 22 s (30 atoms, 24 k-points) to 2.2 min (50 atoms, 24 k-points) on 16 vCPUs, summing to 2.1 h.", "phono3py and FourPhonon, phonon Boltzmann transport with three-phonon scattering and randomly sampled four-phonon processes, after a fit of force constants to given forces (10 atoms, 867 three-phonon q-points): 2.6 min on 16 vCPUs (Intel Xeon).", "Together these used 34 vCPU-hours."]}}